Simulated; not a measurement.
{"formula": "Ca6Au5", "space_group": "Immm", "property": "relaxed structure and formation energy", "method": {"name": "r²SCAN", "program": "our DFT code", "known_error": "On alloys and other crystals with few anions or none in our tests, it missed measured formation enthalpies by 0.05 eV per atom and volumes by 1.5% on average. Its competing phases and elements may have used any of our builds. Put on one zero, their energies agreed within 0.13 meV per atom in nine of ten, but about one magnetic run in fifty ended in another state."}, "notes": ["A learned potential took the relaxation's first steps, and DFT finished it. No distortion of lower symmetry was looked for, except any that an order of spins or orbitals brings, so the crystal may be unstable against one.", "The values with spin–orbit coupling rest on a further run, with no atom moved. All the others leave it out. In our tests on six compounds, our DFT code and VASP differed by 0.01 eV per atom on average in the coupling's effect on the formation energy.", "The hull is built from a list of measured and predicted phases of these elements, in the same method. Most of those were relaxed by a learned potential and then loosely by DFT, which in a few left the potential's cell as it was.", "In our tests the cohesive energies of 22 transition metals missed by 0.4 eV per atom on average, and a compound carries its elements' errors in proportion.", "The states at the Fermi level are averaged over about 0.1 eV.", "A label such as Ca1 counts that element's sites, in the structure's order.", "The formation energy is relative to fcc Ca and fcc Au.", "Our list of phases has no other structure of this formula, so none was compared."], "structure": {"cell": {"a": 5.094, "b": 7.21, "c": 15.279}, "sites": [["Ca", "4g", 0, 0.2464, 0], ["Ca", "8l", 0, 0.2519, 0.3324], ["Au", "2b", 0, 0.5, 0.5], ["Au", "4i", 0, 0, 0.1675], ["Au", "4j", 0.5, 0, 0.3359]], "relaxed_in": "r²SCAN", "before_relaxation": {"source": "a calculated one from the Alexandria database", "space_group": "Immm", "cell": {"a": 5.139, "b": 7.281, "c": 15.431}, "sites": [["Ca", "4g", 0, 0.2464, 0], ["Ca", "8l", 0, 0.252, 0.3324], ["Au", "2b", 0, 0.5, 0.5], ["Au", "4i", 0, 0, 0.168], ["Au", "4j", 0.5, 0, 0.3368]]}}, "values": {"formation_energy_eV_per_atom": -0.754, "energy_above_hull_meV_per_atom": 52, "cohesive_energy_eV_per_atom": 3.45, "band_gap_eV": 0.0, "states_at_fermi_level_per_eV_per_atom": 0.73, "unenhanced_sommerfeld_coefficient_mJ_per_K2_per_mol_of_atoms": 1.73, "density_g_per_cm3": 7.25, "volume_Å3_per_atom": 25.51, "magnetic_order": "none", "formation_energy_with_spin_orbit_eV_per_atom": -0.766, "band_gap_with_spin_orbit_eV": 0.0, "states_at_fermi_level_with_spin_orbit_per_eV_per_atom": 0.6, "dimensions_of_bonding": 3, "is_polar": false, "nearest_neighbours_Å": {"Ca–Au": 3.1}, "neighbours": {"Ca1": "6 Au (2 at 3.10, 2 at 3.11 and 2 at 3.12 Å) and 6 Ca (1 at 3.55, 4 at 3.61 and 1 at 3.66 Å)", "Ca2": "7 Au (3 at 3.11, 1 at 3.12 and 3 at 3.13 Å) and 6 Ca (3 at 3.58, 2 at 3.61 and 1 at 3.63 Å)", "Au1": "8 Ca (4 at 3.11 and 4 at 3.12 Å) and 4 Au at 3.61 Å", "Au2": "8 Ca (6 at 3.11 and 2 at 3.12 Å) and 6 Au (4 at 3.61 and 2 at 3.62 Å)", "Au3": "8 Ca (2 at 3.10 and 6 at 3.13 Å) and 4 Au (2 at 3.61 and 2 at 3.62 Å)"}, "lowest_mixture_of_other_formulas": [{"formula": "Ca5Au4", "space_group": "P2_1/c", "share_of_atoms": 0.818, "formation_energy_eV_per_atom": -0.795, "structure_is_from": "the Materials Project"}, {"formula": "CaAu", "space_group": "P2_1/m", "share_of_atoms": 0.182, "formation_energy_eV_per_atom": -0.853, "structure_is_by_analogy": true}], "energy_above_that_mixture_meV_per_atom": 52}, "notes_on_the_results": {"notes": ["The relaxed crystal is itself among the listed phases, one from Alexandria.", "No lower state came from starting with parallel or opposed spins."]}, "run_times": {"relaxation_and_ground_state": ["The learned potential PET-MAD, first guess at the structure, which DFT may not use (11 atoms): 16 s on 4 vCPUs (AMD EPYC).", "Our DFT code, r²SCAN single point, 10 runs (11 atoms): from 13 s (135 k-points, light settings) to 47 s (135 k-points, spin-polarised, light settings) on 4 vCPUs (AMD EPYC), summing to 4.5 min.", "Our DFT code, r²SCAN single point, 2 runs (spin-polarised, light settings): 10 s (11 atoms, 135 k-points) and 24 s (22 atoms, 64 k-points) on 16 vCPUs (AMD EPYC).", "Our DFT code, r²SCAN relaxation, 2 runs (11 atoms, 4 steps): 10 s (135 k-points) and 17 s (320 k-points) on 16 vCPUs (AMD EPYC).", "Our DFT code, r²SCAN single point with band energies (11 atoms, 160 k-points, bands at 162 k-points): 23 s on 16 vCPUs (AMD EPYC).", "Our DFT code, r²SCAN single point with density of states (11 atoms, 72 k-points, 576-point k-mesh for the density of states): 20 s on 16 vCPUs (AMD EPYC).", "Our DFT code, r²SCAN+SOC single point with density of states (11 atoms, 72 k-points, 576-point k-mesh for the density of states): 42 s on 16 vCPUs (AMD EPYC).", "Together these used 58 vCPU-minutes."]}}